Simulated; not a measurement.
{"formula": "BiVO4", "space_group": "I4_1/amd", "property": "point defect", "of": {"defect": "interstitial Bi"}, "method": {"name": "r²SCAN supercell at one k-point, searched from several starting structures in PBEsol, relaxed in VASP, given its energies by single points in our DFT code, corrected for its size, and set against HSE06's band edges", "program": "VASP 6.6.1 for the supercells' structures, with our DFT code for their energies, our DFT code for the band edges and the permittivity, and pydefect 0.10.1 for the correction", "known_error": "This sort of defect wasn't checked systematically, but donors' levels deeper than 0.1 eV were 0.4 eV from measured ones on average, and anion vacancies' 0.6 eV; formation energies were 0.5 eV off for Schottky and Frenkel pairs, nearly all in halides, and a like calculation of neutral oxygen vacancies was 0.8 eV off. All those tests but the oxygen vacancies' had VASP's energies for the supercells, and not our DFT code's. The cells weren't relaxed again in our DFT code, which would usually change the energies only slightly. A capture's relaxation and emission peak are more sensitive to that."}, "notes": ["Charges from +3 to +1 were calculated, in a supercell of 48 atoms whose images lie 9.7 Å apart. There, at one mean-value k-point, away from Γ, VASP relaxed twelve defect structures with PBEsol, and then, with r²SCAN, the best at each charge that the defect held. A relaxation stops, often at its first step in the second functional, once it is predicted to gain under 4 meV more in the first or 8 meV in the second, and that gain is counted. One that runs out of steps may have up to 50 meV left. The size correction (after Kumagai and Oba) uses a static permittivity of 49 to 52 by axis.", "The remaining notes are on the crystal's structure and ground state.", "With spin–orbit coupling a gap in r²SCAN is usually too narrow, so it needn't be nearer the real one than the gap without."], "caution": "Some of these results are doubtful; see the notes after them.", "structure": {"origin_choice": 2, "cell": {"a": 7.303, "c": 6.441}, "sites": [["Bi", "4a", 0, 0.75, 0.125], ["V", "4b", 0, 0.25, 0.375], ["O", "16h", 0, 0.0689, 0.2059]], "relaxed_in": "r²SCAN", "starting_structure": "a measured one from the Crystallography Open Database"}, "values": {"host_band_gap_eV": 3.74, "stable_charges": [3, 2, 1, 0], "further_charges_may_be_stable": true, "transition_levels": [{"charges": "+3/+2", "above_valence_band_eV": 3.14, "below_conduction_band_eV": 0.6, "kind": "electron localised at the defect"}, {"charges": "+2/+1", "above_valence_band_eV": null, "below_conduction_band_eV": null}, {"charges": "+1/0", "above_valence_band_eV": null, "below_conduction_band_eV": null}], "formation_energy_with_fermi_level_at_valence_band_top_eV": {"+3": -4.79, "+2": -1.66, "+1": 1.83, "0": null}, "formation_energy_with_fermi_level_in_mid_gap_eV": 0.82, "growth_for_these_energies": {"favours_the_defect": "most", "chemical_potentials_from_elements_at_0_K_eV": {"Bi": 0.0}, "in_equilibrium_with": ["elemental Bi"]}, "opposite_growth": {"chemical_potentials_from_elements_at_0_K_eV": {"Bi": -2.37}, "in_equilibrium_with": ["O₂ gas at 1000 K and 1 bar", "solid V₂O₅ from our own calculations"], "adds_to_formation_energy_eV": 2.37}, "unpaired_electrons": {"+3": 0, "+2": 1, "+1": 0}, "capture_of_a_carrier": {"charge_before": 2, "captures": "hole", "zero_phonon_line_eV": 3.14, "relaxation_energy_eV": 1.2, "mean_phonon_energy_meV": 67, "huang_rhys_factor": 17.8, "classical_barrier_to_nonradiative_capture_eV": 0.78, "emission_peak_if_radiative_eV": 1.94, "emission_width_at_300_K_eV": 0.72}}, "ground_state": {"method": "r²SCAN", "program": "our DFT code", "energy_above_hull_meV_per_atom": 0, "magnetic_order": "none"}, "notes_on_the_results": {"notes": ["Aligned by the mean electrostatic potential, HSE06's valence-band top lies 0.46 eV below r²SCAN's, and its conduction-band bottom 0.42 eV above r²SCAN's, whose gap is 2.87 eV with the supercell's settings. These values leave out spin–orbit coupling, which narrows the ground state's gap by 0.20 eV. Unless it is said below, a deep level stays put while those edges move, so its depth changes by that edge's shift.", "The formation energies and levels are from single points in our DFT code with r²SCAN, at the same k-point, on the structures that VASP relaxed: the perfect cell's and the defect's at charges of +3 and +1, and also as the trapped electron distorts it. The elements' energies are our DFT code's too, as the chemical potentials are. The structures, the spins, the orbitals that decide which states count, the band masses and the relaxation that follows a capture are VASP's. So are r²SCAN's own gap and band edges above, and the energy by which the perfect crystal traps a carrier, which therefore compares only roughly with the energies here.", "At the level (+3/+2) the electron is localised on a single V (one with 4 O neighbours). Its energy is taken from the orbital that it fills, in the distorted cell with that orbital empty, since r²SCAN would spread it out, and moves with the conduction-band bottom from r²SCAN to HSE06. The level (+2/+1) isn't settled, since if the localised electron comes out too deep, it comes out too near the conduction band. The crossing (+3/+1) doesn't depend on that, and lies 3.31 eV above the valence-band top. The level (+1/0) isn't settled: at a charge of 0, its electron might trap itself in so polar a crystal, and no distortion that would trap it was calculated. It isn't known whether the defect can turn negative.", "At a charge of +3, it has 6 O at 2.29 to 2.40 Å. At a charge of +1, it has 5 O at 2.27 to 2.69 Å and 1 V at 2.69 Å, and 3 O atoms have moved 0.9 to 1.1 Å away from it. At a charge of +2 the defect has the localised electron. 75% of its orbital is on one V, with 6% on one O nearby. The V's 4 bonds to O, of 1.69 to 1.75 Å, lengthen by between 0.03 and 0.11 Å.", "At a charge of +2 the defect can capture a hole from the valence-band top, which frees 3.14 eV. The atoms then move, by 4.0 amu^½ Å in mass-weighted distance, and give 1.20 eV to phonons, so the emission peaks at 1.94 eV. Of that relaxation, 0.58 eV is the correction for the cell's size, mostly for the ions' polarisation beyond it. The motion and its forces are only those within the cell. By the forces that set off that motion, the phonons' mean energy is 67 meV, and so the Huang–Rhys factor is 18. That makes the band 0.67 eV wide at half its height in the cold, and 0.72 eV at 300 K. The two states' parabolas cross 0.78 eV up, which is the classical barrier to capture without light. Any error in HSE06's gap passes into these energies. Stiff modes rule the phonons' mean energy, so the Huang–Rhys factor is a lower bound. In our tests in GaN, this method's emission peaks were 0.15 to 0.9 eV too low.", "At a charge of +1 at least one starting structure didn't settle, or rearranged the whole cell, and is left out. The search stops at a charge of +3, though the defect has more electrons to lose. So a level may be missing, and the formation energy too high where the Fermi level is low.", "These further numbers aren't settled. With a calculated band mass of 1.3 free-electron masses, a hydrogen-like model would bind the electron at a charge of 0 by under 0.01 eV.", "By this method an electron also traps itself in the perfect crystal, by 0.47 eV, so no more than the rest of its depth binds it to the defect.", "These numbers aren't settled, and are only for information. With the Fermi level at the valence-band top, the formation energy came out at 5.57 eV or less at a charge of 0. A bound isn't a run's energy, but that of the next charge with a weakly bound carrier added. Counted from the valence-band top, the runs put the level (+2/+1) at 3.49 eV.", "O₂ is taken as no richer than at 1000 K and 1 bar, and all else is at 0 K. With the Fermi level less than 1.60 eV above the valence-band top its energy is below zero, so it would form until it had pushed the Fermi level back.", "The size correction reaches 1.6 eV, so the energy at a charge of +3 is less sure. The charge +2 is stable by only 0.18 eV, which is within this method's error, so it may not be stable at all. Only its likeliest places were calculated, so a lower one may have been missed. Only the nearest neighbours are listed, so longer bonds may be left out. In such a compound of Bi and V, HSE06's gap may be too wide as well as too narrow, and the levels' depths err with it. The edges' error also passes into the formation energies of charged states, and of those with a shallow or localised carrier.", "Another form of this crystal is 1 meV per atom lower, so this one may be unstable to a distortion that this supercell can't hold.", "The remaining notes are on the crystal's structure and ground state.", "Without spin–orbit coupling, a wide gap in r²SCAN of an oxide of Bi is typically within about 10% of the measured edge of absorption."]}, "run_times": {"this_property": ["Our DFT code, r²SCAN single point, 5 runs: from 8 s (12 atoms, 4×4×4 k-mesh) to 24 s (49 atoms, 1 k-point, charged cell) on 4 vCPUs, summing to 92 s.", "Our DFT code, HSE06 single point with band energies (12 atoms, 4×4×4 k-mesh, bands at 3 k-points): 38 s on 16 vCPUs (AMD EPYC).", "Our DFT code, r²SCAN single point with band energies, 2 runs (12 atoms, 5×5×5 k-mesh): 7 s (bands at 4 k-points) and 25 s (bands at 14 k-points) on 4 vCPUs.", "Our DFT code, r²SCAN DFPT Γ-point phonons, permittivity and Born charges with their ground state (12 atoms, 5×5×5 k-mesh, further k-points of its own for the field's response): 34 s on 16 vCPUs (AMD EPYC).", "pydefect, finite-size charge corrections, 22 runs: 2 to 4 s each on 4 vCPUs, summing to 51 s.", "Its runs, timed or not, include those on the perfect crystal, and any on an element, but not those behind its hull of competing phases."]}}